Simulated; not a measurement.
{"formula": "Sr2TiRh4As3", "space_group": "P-4m2", "property": "relaxed structure and formation energy", "method": {"name": "r²SCAN", "program": "dft", "known_error": "On compounds other than oxides and halides in our tests, it missed measured formation enthalpies by 0.06 eV per atom and volumes by 1.6% on average. Its competing phases and elements may have used any of our builds. Put on one zero, their energies agreed within 0.13 meV per atom in nine of ten, but about one magnetic run in fifty ended in another state."}, "notes": ["A learned potential took the relaxation's first steps, and DFT finished it. No distortion of lower symmetry was looked for, except any that an order of spins or orbitals brings, so the crystal may be unstable against one.", "The hull is built from a list of measured and predicted phases of these elements, in the same method. Most of those were relaxed by a learned potential and then loosely by DFT, which in a few left the potential's cell as it was.", "In our tests the cohesive energies of 22 transition metals missed by 0.4 eV per atom on average, and a compound carries its elements' errors in proportion.", "The states at the Fermi level are averaged over about 0.1 eV.", "A label such as Rh1 counts that element's sites, in the structure's order.", "Our list of phases has no other structure of this formula, so none was compared."], "structure": {"cell": {"a": 4.147, "c": 10.791}, "sites": [["Sr", "2g", 0, 0.5, 0.2555], ["Ti", "1a", 0, 0, 0], ["Rh", "1c", 0.5, 0.5, 0.5], ["Rh", "1d", 0, 0, 0.5], ["Rh", "2g", 0, 0.5, 0.8656], ["As", "1b", 0.5, 0.5, 0], ["As", "2g", 0, 0.5, 0.6317]], "relaxed_in": "r²SCAN", "before_relaxation": {"source": "a calculated one from the Alexandria database", "space_group": "P-4m2", "cell": {"a": 4.177, "c": 10.88}, "sites": [["Sr", "2g", 0, 0.5, 0.2551], ["Ti", "1a", 0, 0, 0], ["Rh", "1c", 0.5, 0.5, 0.5], ["Rh", "1d", 0, 0, 0.5], ["Rh", "2g", 0, 0.5, 0.8658], ["As", "1b", 0.5, 0.5, 0], ["As", "2g", 0, 0.5, 0.6315]]}}, "values": {"formation_energy_eV_per_atom": -0.875, "energy_above_hull_meV_per_atom": 85, "cohesive_energy_eV_per_atom": 4.74, "band_gap_eV": 0.0, "states_at_fermi_level_per_eV_per_atom": 0.53, "unenhanced_sommerfeld_coefficient_mJ_per_K2_per_mol_of_atoms": 1.24, "density_g_per_cm3": 7.69, "volume_Å3_per_atom": 18.56, "magnetic_order": "none", "dimensions_of_bonding": 3, "is_polar": false, "nearest_neighbours_Å": {"Rh–As": 2.51, "Ti–Rh": 2.53, "Sr–As": 3.18}, "neighbours": {"Sr": "6 As (4 at 3.18 and 2 at 3.45 Å), 8 Rh (4 at 3.21 and 4 at 3.36 Å) and 2 Ti at 3.45 Å [SrAs₆ trigonal prism; 1 more As at 4.06 Å]", "Ti": "4 Rh at 2.53 Å and 4 As at 2.93 Å", "Rh1 and Rh2": "4 As at 2.51 Å and 4 Rh at 2.93 Å [RhAs₄ tetrahedron]", "Rh3": "3 As (1 at 2.52 and 2 at 2.53 Å), 2 Ti at 2.53 Å and 4 Sr at 3.21 Å", "As1": "4 Rh at 2.53 Å, 4 Ti at 2.93 Å and 4 Sr at 3.45 Å [distorted AsRh₄Ti₄Sr₄ cuboctahedron]", "As2": "5 Rh (4 at 2.51 and 1 at 2.52 Å) and 4 Sr at 3.18 Å"}, "lowest_mixture_of_other_formulas": [{"formula": "Ti2Rh5As", "space_group": "Pbam", "share_of_atoms": 0.4, "formation_energy_eV_per_atom": -0.81, "structure_is_from": "Alexandria"}, {"formula": "SrRh2As2", "space_group": "I4/mmm", "share_of_atoms": 0.375, "formation_energy_eV_per_atom": -0.89, "structure_is_from": "the Materials Project"}, {"formula": "Sr5As4", "space_group": "Cmce", "share_of_atoms": 0.225, "formation_energy_eV_per_atom": -1.346, "structure_is_by_analogy": true}], "energy_above_that_mixture_meV_per_atom": 85}, "notes_on_the_results": {"notes": ["Through its 6 As, Sr shares faces with 2 Sr, edges with 2 Sr, 2 Ti and 9 Rh, and corners with 8 Sr (Sr–As–Sr 130 to 135°), 4 Ti and 10 Rh. Through its 4 As, Ti shares edges with 4 Sr, 4 Ti and 4 Rh, and corners with 8 Sr, 4 Ti (Ti–As–Ti 180°) and 8 Rh. Through their 4 As, Rh1 and Rh2 each share edges with 4 Sr and 4 Rh, and corners with 8 Sr and 8 Rh (Rh–As–Rh 111 to 124°). Through its 3 As, Rh3 shares edges with 5 Sr and 2 Ti, and corners with 2 Sr, 4 Ti and 10 Rh (Rh–As–Rh 109 to 124°).", "The formation energy is relative to fcc Sr (ferromagnetic in r²SCAN, unlike the real metal; the moments lower that metal by about 8 meV per Sr atom), ω-Ti (lower in r²SCAN than its usual form), fcc Rh and black As (not its usual form).", "No lower state came from starting with parallel or opposed spins."]}, "run_times": {"relaxation_and_ground_state": ["The learned potential PET-MAD, first guess at the structure, which DFT may not use (10 atoms): 10 s on 4 vCPUs (Intel Xeon).", "r²SCAN single point, 8 runs (10 atoms): from 14 s (200 k-points, light settings) to 51 s (196 k-points, spin-polarised, light settings) on 4 vCPUs (Intel Xeon), summing to 4.3 min.", "r²SCAN single point, 3 runs (20 atoms, spin-polarised, light settings): from 25 s (98 k-points) to 45 s (128 k-points) on 16 vCPUs (Intel Xeon), summing to 1.7 min.", "r²SCAN relaxation (10 atoms, 196 k-points, 6 steps): 35 s on 4 vCPUs (Intel Xeon).", "r²SCAN single point with band energies (10 atoms, 256 k-points, bands at 126 k-points): 26 s on 16 vCPUs (Intel Xeon).", "Together these used 55 vCPU-minutes."]}}